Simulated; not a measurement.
{"material": "Hf0.5Zr0.5O2 with Gd on 12.5% of the cation sites, Si on 6.25% of the cation sites and compensating vacancies on 3.12% of the O sites, stress-free", "wanted": "its permittivity, stiffness and piezoelectric constants", "series": ["Hf0.5Zr0.5O2 with 4 X on cation sites, 2 Si on cation sites and 2 anion vacancies, in a cell of 32 formula units, stress-free: the element X changes", "Hf0.5Zr0.5O2 with 2n Gd on cation sites, n Si on cation sites and n anion vacancies, in a cell of 32 formula units, stress-free: the number n changes", "Fluorite oxides with 4 Gd on cation sites, 2 Si on cation sites and 2 anion vacancies, in a cell of 32 formula units, stress-free: the host changes", "Hf0.5Zr0.5O2 with 4 Gd on cation sites, 2 X on cation sites and 2 anion vacancies, in a cell of 32 formula units, stress-free: the element X changes"], "method": "Plane-wave PAW DFT in our DFT code, at 0 K, in a neutral periodic cell of 32 formula units, Hf13Zr13Gd4Si2O62, with a smooth cutoff centred at 570 eV (510 in HSE06). Structures were searched with the learned potential PET-MAD, and relaxed on the forces of r²SCAN+rVV10. The cations are in one fixed quasi-random arrangement. Vacancies and guest anions are on the lowest sites that a search of each stress-free phase found. The search for the tetragonal phase leans against forms in which Hf and Zr lose their eighth bond, so such a form can lie lower. The cell's edges are relaxed and its angles held, but for the monoclinic one. The 4f shell of Gd is held in the core. Values in r²SCAN, PBEsol, LDA and HSE06 are each relaxed again in that functional, on its own lattice. Gaps are between the last filled and the first empty level on four k-points that include Γ, after a search for lower electronic states. Optical permittivities and Born charges are by perturbation theory, on k-points that our DFT code refines. The ions' harmonic response, the stiffness and the Berry phases are by finite differences on the k-point (¼, ¼, ¼), and in HSE06 on those four points.", "definitions": "Permittivities are relative and at fixed strain, stiffnesses are at fixed field, and piezoelectric constants are the proper ones. All are those of one domain, with no part from moving walls, hopping defects or a change of phase. Axes 1, 2 and 3 are x, y and z, which lie along or near each cell's a, b and c. In the polar phase a is the long axis, and c points along the polarisation as counted from the fluorite structure. The tetragonal phase has a cell like the fluorite's, and its fourfold axis is that of its largest shift, which is usually a. d33f is along c, with the plane across it clamped. A mean is a third of the trace. The effective polar frequency is that at which one vibration with all the Born charges' strength would give the ions' part of the permittivity. The shifts are means along axis 3, for a field or a strain along it, and linearity is tested only there. Coordinations are Hoppe's effective ones.", "known_errors": ["Mean errors of r²SCAN+rVV10 against measurements at room temperature, with marks that were set beforehand: monoclinic and polar fluorites' static permittivity, 17% on 4 values (mark 25%); bulk yttria-stabilised zirconia's static permittivity, 21% on 4 values (mark 20%) and 44% on 1 change with doping, which misses; doped tetragonal and cubic films' static permittivity, 41% on 6 values (mark 25%), which misses; yttria-stabilised zirconia's optical permittivity, 9% on 1 value (mark 10%).", "For HfO2 and its alloys alone, the sizes were off by these amounts: static permittivity −31 to +145% (8 values).", "For ZrO2 and its alloys alone, the sizes were off by these amounts: static permittivity −11 to +27% (6 values); optical permittivity +9% (1 value).", "Laboratories differ by up to about half on these permittivities. Stiffnesses, piezoelectric constants, strained films and uncompensated vacancies weren't checked against measurements.", "Against denser k-meshes, in one or two doped cells, the semilocal permittivities, stiffnesses and e33 moved by 0.2% at most, and the shears' e by under 2%, but the one k-point splits tetragonal HfO2's two equal principal values by up to 6%.", "In 16 polar cells VASP, along our DFT code's patterns of shifts, differed on average by 2.9% in the ions' part of ε33, 3.7% in e33 and 0.6% in C33.", "In 3 doped hafnias, the standard deviation between two or three quasi-random arrangements was 0 to 2% in the monoclinic phase's mean static permittivity, 1 to 5% in the polar one's, 18 to 39% in the tetragonal one's and 7 to 43% in e33.", "In 5 doped zirconias, the standard deviation between two or three quasi-random arrangements was 0 to 1% in the monoclinic phase's mean static permittivity, 1 to 10% in the polar one's, 2 to 7% in the tetragonal one's and 3 to 32% in e33."], "doubts": ["Some of these results are doubtful; see the notes after them."], "phases": {"polar orthorhombic (Pca2₁)": {"mean_static_permittivity": {"r²SCAN+rVV10": 24.9, "r²SCAN": 26.3, "PBEsol": 26.4, "LDA": 27.0, "HSE06": 25.8}, "static_permittivity_11_22_33": {"r²SCAN+rVV10": [20.7, 25.0, 28.9], "r²SCAN": [21.4, 26.8, 30.6], "PBEsol": [21.9, 27.0, 30.2], "LDA": [20.7, 25.8, 34.6], "HSE06": [20.8, 25.8, 30.9]}, "mean_optical_permittivity": {"r²SCAN+rVV10": 4.66, "r²SCAN": 4.63, "PBEsol": 5.06, "LDA": 5.07, "HSE06": 4.33}, "e33_C_per_m2": {"r²SCAN+rVV10": -1.1, "r²SCAN": -1.39, "PBEsol": -1.11, "LDA": -1.0, "HSE06": -1.56}, "e31_C_per_m2": {"r²SCAN+rVV10": -0.91, "r²SCAN": -1.75, "PBEsol": -0.92, "LDA": 0.4, "HSE06": -2.04}, "e32_C_per_m2": {"r²SCAN+rVV10": -1.0, "r²SCAN": -1.25, "PBEsol": -1.01, "LDA": -0.76, "HSE06": -1.29}, "e15_C_per_m2": {"r²SCAN+rVV10": 0.01, "r²SCAN": -0.05, "PBEsol": 0.01, "LDA": 0.11, "HSE06": -0.05}, "e24_C_per_m2": {"r²SCAN+rVV10": 0.6, "r²SCAN": 0.5, "PBEsol": 0.63, "LDA": 0.82, "HSE06": 0.43}, "d33_pm_per_V": {"r²SCAN+rVV10": -2.4, "r²SCAN": -2.8, "PBEsol": -2.5, "LDA": -3.5, "HSE06": -3.4}, "d31_pm_per_V": {"r²SCAN+rVV10": -1.5, "r²SCAN": -5.2, "PBEsol": -1.6, "LDA": 3.8, "HSE06": -6.8}, "d32_pm_per_V": {"r²SCAN+rVV10": -1.5, "r²SCAN": -1.2, "PBEsol": -1.6, "LDA": -2.3, "HSE06": -0.9}, "d15_pm_per_V": {"r²SCAN+rVV10": 0.3, "r²SCAN": -0.9, "PBEsol": 0.3, "LDA": 1.9, "HSE06": -0.9}, "d24_pm_per_V": {"r²SCAN+rVV10": 9.4, "r²SCAN": 7.9, "PBEsol": 10.6, "LDA": 13.9, "HSE06": 6.5}, "d33f_pm_per_V": {"r²SCAN+rVV10": -3.35, "r²SCAN": -4.49, "PBEsol": -3.53, "LDA": -3.1, "HSE06": -5.07}, "C11_C22_C33_GPa": {"r²SCAN+rVV10": [316, 359, 346], "r²SCAN": [279, 349, 333], "PBEsol": [302, 344, 331], "LDA": [327, 367, 352], "HSE06": [266, 351, 331]}, "C23_C13_C12_GPa": {"r²SCAN+rVV10": [119, 104, 126], "r²SCAN": [109, 83, 108], "PBEsol": [115, 100, 120], "LDA": [127, 116, 137], "HSE06": [104, 71, 100]}, "C44_C55_C66_GPa": {"r²SCAN+rVV10": [64, 63, 94], "r²SCAN": [63, 58, 90], "PBEsol": [60, 59, 89], "LDA": [62, 65, 95], "HSE06": [63, 57, 89]}, "Hill_bulk_and_shear_moduli_GPa": {"r²SCAN+rVV10": [190, 86], "r²SCAN": [172, 83], "PBEsol": [182, 81], "LDA": [200, 86], "HSE06": [164, 83]}, "gap_eV": {"r²SCAN+rVV10": 4.35, "r²SCAN": 4.35, "PBEsol": 3.85, "LDA": 3.86, "HSE06": 5.51}, "lattice_constants_A": {"r²SCAN+rVV10": [5.25, 5.086, 5.112], "r²SCAN": [5.27, 5.099, 5.128], "PBEsol": [5.24, 5.08, 5.105], "LDA": [5.189, 5.041, 5.063], "HSE06": [5.265, 5.094, 5.124]}, "what_explains_them_in_r²SCAN+rVV10": {"volume_per_cation_site_A3": 34.13, "density_g_per_cm3": 7.882, "by_element": {"Gd": {"coordination": 6.9, "bond_A": 2.319, "bader_charge_e": 2.22, "mean_born_charge_e": 4.04, "shift_against_O_pm_per_MV_per_cm": 1.42, "shift_against_O_pm_per_percent_of_strain": -1.84}, "Hf": {"coordination": 6.3, "bond_A": 2.116, "bader_charge_e": 2.72, "mean_born_charge_e": 5.16, "shift_against_O_pm_per_MV_per_cm": 1.17, "shift_against_O_pm_per_percent_of_strain": -0.96}, "Zr": {"coordination": 6.4, "bond_A": 2.135, "bader_charge_e": 2.68, "mean_born_charge_e": 5.27, "shift_against_O_pm_per_MV_per_cm": 1.03, "shift_against_O_pm_per_percent_of_strain": -0.46}, "Si": {"coordination": 4.3, "bond_A": 1.707, "bader_charge_e": 3.3, "mean_born_charge_e": 3.88, "shift_against_O_pm_per_MV_per_cm": 0.5, "shift_against_O_pm_per_percent_of_strain": -1.1}, "O": {"coordination": 3.0, "bond_A": 2.08, "bader_charge_e": -1.38, "mean_born_charge_e": -2.57}}, "largest_shear_stress_that_the_held_shape_leaves_GPa": 2.1, "anions'_mean_polar_shift_A": 0.237, "vacancies'_and_guest_anions'_sites": [{"what": "anion vacancy", "bonded_sites": ["Hf", "Hf", "Si"], "nearest_dopant_A": 2.2, "nearest_vacancy_A": 3.0}, {"what": "anion vacancy", "bonded_sites": ["Si", "Si", "Zr"], "nearest_dopant_A": 2.0, "nearest_vacancy_A": 3.0}], "effective_polar_frequency_per_cm": 281, "ions'_part_of_the_permittivity_33": {"linear": 24.3, "between fields of ±1 MV/cm": 24.6}, "with_the_ions_clamped": {"e33_C_per_m2": 0.49, "C33_GPa": 425}, "ions'_part_of_e33_C_per_m2": {"linear": -1.59, "between strains of ±0.5%": -1.6}}}, "tetragonal (P4₂/nmc)": {"mean_static_permittivity": {"r²SCAN+rVV10": 29.5, "r²SCAN": 31.6, "PBEsol": 31.5, "LDA": 28.5, "HSE06": 30.3}, "static_permittivity's_principal_values": {"r²SCAN+rVV10": [26.3, 30.2, 31.9], "r²SCAN": [26.8, 33.3, 34.6], "PBEsol": [27.8, 32.0, 34.7], "LDA": [26.2, 29.1, 30.4], "HSE06": [25.5, 31.4, 33.9]}, "mean_optical_permittivity": {"r²SCAN+rVV10": 4.71, "r²SCAN": 4.69, "PBEsol": 5.12, "LDA": 5.12, "HSE06": 4.39}, "Hill_bulk_and_shear_moduli_GPa": {"r²SCAN+rVV10": [208, 69]}, "gap_eV": {"r²SCAN+rVV10": 4.44, "r²SCAN": 4.43, "PBEsol": 3.95, "LDA": 3.97, "HSE06": 5.63}, "lattice_constants_A": {"r²SCAN+rVV10": [5.152, 5.132, 5.083], "r²SCAN": [5.167, 5.146, 5.096], "PBEsol": [5.14, 5.124, 5.075], "LDA": [5.095, 5.079, 5.033], "HSE06": [5.156, 5.14, 5.089]}, "share_of_Hf_and_Zr_with_eight_bonds_of_those_that_vacancies_allow": {"r²SCAN+rVV10": 0.51, "r²SCAN": 0.51, "PBEsol": 0.51, "LDA": 0.56, "HSE06": 0.51}, "what_explains_them_in_r²SCAN+rVV10": {"volume_per_cation_site_A3": 33.6, "density_g_per_cm3": 8.005, "by_element": {"Gd": {"coordination": 7.5, "bond_A": 2.343, "bader_charge_e": 2.22, "mean_born_charge_e": 4.04, "shift_against_O_pm_per_MV_per_cm": 0.84}, "Hf": {"coordination": 6.6, "bond_A": 2.136, "bader_charge_e": 2.73, "mean_born_charge_e": 5.22, "shift_against_O_pm_per_MV_per_cm": 1.02}, "Zr": {"coordination": 6.5, "bond_A": 2.142, "bader_charge_e": 2.69, "mean_born_charge_e": 5.3, "shift_against_O_pm_per_MV_per_cm": 1.11}, "Si": {"coordination": 4.0, "bond_A": 1.659, "bader_charge_e": 3.32, "mean_born_charge_e": 3.85, "shift_against_O_pm_per_MV_per_cm": 0.38}, "O": {"coordination": 3.1, "bond_A": 2.093, "bader_charge_e": -1.39, "mean_born_charge_e": -2.59}}, "largest_shear_stress_that_the_held_shape_leaves_GPa": 0.8, "anions'_mean_tetragonal_shift_along_a_b_c_A": [0.16, 0.17, 0.02], "vacancies'_and_guest_anions'_sites": [{"what": "anion vacancy", "bonded_sites": ["Hf", "Zr", "Zr", "Zr"], "nearest_dopant_A": 4.2, "nearest_vacancy_A": 5.7}, {"what": "anion vacancy", "bonded_sites": ["Hf", "Hf", "Zr", "Zr"], "nearest_dopant_A": 4.0, "nearest_vacancy_A": 5.7}], "effective_polar_frequency_per_cm": 255, "ions'_part_of_the_permittivity_33": {"linear": 24.8, "between fields of ±1 MV/cm": 24.8}}}, "monoclinic (P2₁/c)": {"mean_static_permittivity": {"r²SCAN+rVV10": 17.7, "r²SCAN": 18.2, "PBEsol": 18.6, "LDA": 17.6, "HSE06": 17.6}, "static_permittivity's_principal_values": {"r²SCAN+rVV10": [15.5, 18.4, 19.3], "r²SCAN": [16.1, 18.7, 19.8], "PBEsol": [16.2, 19.1, 20.4], "LDA": [15.2, 18.3, 19.3], "HSE06": [15.9, 17.9, 19.1]}, "mean_optical_permittivity": {"r²SCAN+rVV10": 4.49, "r²SCAN": 4.45, "PBEsol": 4.85, "LDA": 4.88, "HSE06": 4.16}, "Hill_bulk_and_shear_moduli_GPa": {"r²SCAN+rVV10": [150, 81]}, "gap_eV": {"r²SCAN+rVV10": 4.07, "r²SCAN": 4.09, "PBEsol": 3.59, "LDA": 3.56, "HSE06": 5.23}, "lattice_constants_A": {"r²SCAN+rVV10": [5.284, 5.215, 5.217], "r²SCAN": [5.324, 5.24, 5.221], "PBEsol": [5.294, 5.218, 5.207], "LDA": [5.232, 5.168, 5.169], "HSE06": [5.332, 5.246, 5.206]}, "what_explains_them_in_r²SCAN+rVV10": {"angles_deg": [90.0, 90.0, 100.2], "volume_per_cation_site_A3": 35.38, "density_g_per_cm3": 7.602, "by_element": {"Gd": {"coordination": 6.7, "bond_A": 2.299, "bader_charge_e": 2.21, "mean_born_charge_e": 3.96, "shift_against_O_pm_per_MV_per_cm": 0.54}, "Hf": {"coordination": 6.5, "bond_A": 2.121, "bader_charge_e": 2.71, "mean_born_charge_e": 5.1, "shift_against_O_pm_per_MV_per_cm": 0.59}, "Zr": {"coordination": 6.2, "bond_A": 2.126, "bader_charge_e": 2.67, "mean_born_charge_e": 5.17, "shift_against_O_pm_per_MV_per_cm": 0.57}, "Si": {"coordination": 4.3, "bond_A": 1.698, "bader_charge_e": 3.3, "mean_born_charge_e": 3.92, "shift_against_O_pm_per_MV_per_cm": 0.3}, "O": {"coordination": 3.0, "bond_A": 2.078, "bader_charge_e": -1.38, "mean_born_charge_e": -2.53}}, "largest_shear_stress_that_the_held_shape_leaves_GPa": 2.2, "vacancies'_and_guest_anions'_sites": [{"what": "anion vacancy", "bonded_sites": ["Hf", "Si", "Zr"], "nearest_dopant_A": 2.1, "nearest_vacancy_A": 2.9}, {"what": "anion vacancy", "bonded_sites": ["Hf", "Si", "Zr"], "nearest_dopant_A": 2.1, "nearest_vacancy_A": 2.9}], "effective_polar_frequency_per_cm": 340, "ions'_part_of_the_permittivity_33": {"linear": 13.9, "between fields of ±1 MV/cm": 13.9}}}}, "changes": {"from": "Hf0.5Zr0.5O2, stress-free", "the polar phase's mean static permittivity": {"r²SCAN+rVV10": 2.0, "r²SCAN": 2.7, "PBEsol": 2.2, "LDA": 4.3, "HSE06": 3.1, "methods_agree_on_the_sign": "yes"}, "the polar phase's e33, in C/m²": {"r²SCAN+rVV10": 0.42, "r²SCAN": -0.02, "PBEsol": 0.33, "LDA": 0.61, "HSE06": -0.21, "methods_agree_on_the_sign": "no"}, "the polar phase's d33 with its plane clamped, in pm/V": {"r²SCAN+rVV10": 0.53, "r²SCAN": -1.01, "PBEsol": 0.29, "LDA": 1.06, "HSE06": -1.75, "methods_agree_on_the_sign": "no"}, "the tetragonal phase's mean static permittivity": {"r²SCAN+rVV10": -30.7, "r²SCAN": -45.7, "PBEsol": -31.9, "LDA": -17.7, "HSE06": -32.6, "methods_agree_on_the_sign": "yes"}, "the monoclinic phase's mean static permittivity": {"r²SCAN+rVV10": -0.8, "r²SCAN": -0.6, "PBEsol": -0.8, "LDA": -0.9, "HSE06": -0.5, "methods_agree_on_the_sign": "yes"}}, "r²SCAN+rVV10_structure_of_the_polar_phase": {"cell_A": [[10.499, 0.0, 0.0], [0.0, 10.173, 0.0], [0.0, 0.0, 10.225]], "fractional_positions": {"Gd": "0.9891 0.9966 0.9981; 0.4984 0.5090 0.4998; 0.5083 0.2550 0.2478; 0.2623 0.5001 0.7535", "Hf": "0.9858 0.9946 0.5002; 0.0093 0.7609 0.2601; 0.0010 0.4806 0.4916; 0.0202 0.2549 0.7438; 0.7238 0.7824 0.4948; 0.7359 0.2598 0.4978; 0.5143 0.7594 0.2438; 0.4871 0.4974 0.9987; 0.5168 0.2629 0.7520; 0.2683 0.9870 0.2581; 0.2171 0.7569 0.0032; 0.2280 0.7561 0.5008; 0.2400 0.2606 0.0024", "Zr": "0.9946 0.7519 0.7483; 0.9978 0.4925 0.0051; 0.0205 0.2517 0.2487; 0.7649 0.9998 0.7425; 0.7652 0.9963 0.2454; 0.7389 0.7570 0.0028; 0.7656 0.4887 0.2551; 0.7336 0.2634 0.0027; 0.4774 0.9907 0.9957; 0.4833 0.9974 0.5077; 0.2610 0.9858 0.7556; 0.2641 0.4970 0.2474; 0.2469 0.2560 0.5002", "Si": "0.7717 0.4462 0.7565; 0.5090 0.7513 0.7405", "O": "0.8501 0.8545 0.8670; 0.8774 0.8538 0.6159; 0.8622 0.8634 0.3744; 0.8767 0.8452 0.1280; 0.8263 0.5971 0.7749; 0.9151 0.6018 0.3499; 0.8254 0.5932 0.0677; 0.8639 0.3579 0.8637; 0.8870 0.3828 0.6303; 0.8747 0.3545 0.3782; 0.8872 0.3612 0.1265; 0.9307 0.0930 0.8051; 0.8282 0.1021 0.5716; 0.9388 0.0873 0.3216; 0.8175 0.1042 0.0820; 0.5970 0.8390 0.8471; 0.6438 0.9277 0.6030; 0.6127 0.8892 0.3666; 0.6338 0.8997 0.1098; 0.5948 0.6825 0.6202; 0.6676 0.6478 0.3520; 0.5778 0.6576 0.0781; 0.6340 0.4161 0.8674; 0.6619 0.3974 0.6410; 0.6342 0.3916 0.3752; 0.6357 0.4021 0.1187; 0.6828 0.1604 0.8205; 0.5663 0.1742 0.5697; 0.6885 0.1489 0.3341; 0.5704 0.1607 0.0505; 0.3406 0.8721 0.8984; 0.4060 0.8481 0.6572; 0.3625 0.8499 0.3917; 0.3842 0.8581 0.1364; 0.4476 0.6252 0.8204; 0.3190 0.6072 0.5730; 0.4233 0.6009 0.3026; 0.3191 0.5970 0.0531; 0.3832 0.3585 0.8781; 0.3893 0.3500 0.6266; 0.3587 0.3682 0.3746; 0.3777 0.3709 0.1179; 0.4350 0.0909 0.8188; 0.3166 0.0800 0.5777; 0.4279 0.0774 0.3348; 0.3267 0.0970 0.0849; 0.1084 0.8722 0.8654; 0.1290 0.8832 0.6266; 0.1129 0.8937 0.3774; 0.1366 0.8842 0.1338; 0.1084 0.6277 0.8658; 0.0551 0.6436 0.5905; 0.1659 0.6505 0.3442; 0.0698 0.6459 0.1085; 0.1101 0.3743 0.8789; 0.1362 0.3834 0.6171; 0.1191 0.3895 0.3686; 0.1365 0.3985 0.1210; 0.1812 0.1490 0.8316; 0.0743 0.1541 0.5728; 0.1871 0.1551 0.3261; 0.0824 0.1677 0.0812"}}, "notes_on_the_results": {"doubts": ["In HSE06 the polar cell lies 25% of the way from the pure phase to the tetragonal phase, so its piezoelectric constants can be far from an undistorted one's.", "Of two searches for the stress-free polar phase, before any neutral vacancy was added, the less distorted cell was kept, which lay 20% of the way to another phase or variant. The other, at 33%, was 4 meV per formula unit lower in r²SCAN+rVV10.", "In every method the tetragonal cell has distorted with the cell's own period, and only 51 to 56% of the Hf and Zr that could have eight bonds keep them. That can halve its permittivity."]}, "run_times": ["one phase's search with PET-MAD, and its r²SCAN+rVV10 relaxations in our DFT code, 6 runs (94 atoms): 1,710 to 10,989 s each on 8 vCPUs (AMD EPYC, Intel Xeon).", "r²SCAN+rVV10 relaxations and responses to fields and strains, for 3 phases, in our DFT code (94 atoms): 9,989 s on 16 vCPUs (Intel Xeon).", "the phases relaxed again in r²SCAN, in our DFT code, with steps from PET-MAD (94 atoms): 585 s on 8 vCPUs (Intel Xeon).", "r²SCAN relaxations and responses to fields and strains, for 3 phases, in our DFT code (94 atoms): 2,000 s on 16 vCPUs (AMD EPYC).", "the phases relaxed again in PBEsol, in our DFT code, with steps from PET-MAD (94 atoms): 360 s on 8 vCPUs (Intel Xeon).", "PBEsol relaxations and responses to fields and strains, for 3 phases, in our DFT code (94 atoms): 2,434 s on 16 vCPUs (Intel Xeon).", "the phases relaxed again in LDA, in our DFT code, with steps from PET-MAD (94 atoms): 147 s on 8 vCPUs (AMD EPYC).", "LDA relaxations and responses to fields and strains, for 3 phases, in our DFT code (94 atoms): 1,659 s on 16 vCPUs (Intel Xeon 6975P-C).", "HSE06 relaxations and responses to fields and strains, for 3 phases, in our DFT code (94 atoms): 504 s on one H100."]}